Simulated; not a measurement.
{"formula": "SrCN2", "space_group": "R-3m", "property": "point defect", "of": {"defect": "S on N's site"}, "method": {"name": "HSE06 supercell at one k-point, with the atoms held where r²SCAN left them after a search in PBEsol, and corrected for its size", "program": "VASP 6.6.1, with our DFT code for the band gap and the permittivities, and pydefect 0.10.1 for the correction", "known_error": "Twenty donors' levels were 0.13 eV from measured ones on average, but the eight deeper than 0.1 eV were 0.3 off and the worst 1.2."}, "notes": ["Charges from +1 to −1 were calculated, in a supercell of 48 atoms whose images lie 9.7 Å apart. There, at one mean-value k-point, away from Γ, VASP relaxed nine defect structures with PBEsol, and then, with r²SCAN, the best at each charge that the defect held. A relaxation stops, often at its first step in the second functional, once it is predicted to gain under 4 meV more in the first or 8 meV in the second, and that gain is counted. One that runs out of steps may have up to 50 meV left. The size correction (after Kumagai and Oba) uses a static permittivity of 6.2 to 9.5 by axis.", "Only the nearest neighbours are listed, so longer bonds may be left out.", "The remaining notes are on the crystal's structure and ground state.", "The gap in r²SCAN is typically 20 to 30% too narrow, by our tests."], "caution": "Some of these results are doubtful; see the notes after them.", "structure": {"cell": {"a": 3.973, "c": 15.095}, "sites": [["Sr", "3a", 0, 0, 0], ["C", "3b", 0, 0, 0.5], ["N", "6c", 0, 0, 0.4185]], "relaxed_in": "r²SCAN", "starting_structure": "a measured one from the Crystallography Open Database"}, "values": {"host_band_gap_eV": 4.38, "stable_charges": [1, -1], "transition_levels": [{"charges": "+1/-1", "above_valence_band_eV": 2.74, "below_conduction_band_eV": 1.65}]}, "ground_state": {"method": "r²SCAN", "program": "our DFT code", "energy_above_hull_meV_per_atom": 0, "magnetic_order": "none"}, "notes_on_the_results": {"notes": ["VASP then ran HSE06 on three of the defect's structures and on the perfect cell, with the atoms held. Those are the states that were stable in r²SCAN or might become so, and the hybrid hasn't tested any other charge. The valence-band top is the perfect cell's highest level, moved by r²SCAN's step from its k-point to the true top, and the gap of 4.4 eV is HSE06's by our DFT code.", "As the Fermi level rises through the gap, the defect's charge goes from +1 to −1. (+1/−1) lies 2.74 eV above the valence-band top and 1.65 eV below the conduction-band bottom. It takes more than one electron at once (negative U), and there the charge 0 lies 0.15 eV higher.", "Counting from the valence-band top, the study from r²SCAN's energies, in the same gap, has (+1/−1) at 2.57 eV.", "At a charge of +1, it has 1 C at 1.60 Å, where N had 1 C at 1.23 Å. At a charge of −1, it has 3 C at 2.83 to 3.39 Å, 5 Sr at 2.85 to 3.88 Å and 1 N at 3.24 Å, where N had 1 C at 1.23 Å, 1 N at 2.46 Å and 2 Sr at 2.63 Å, and lies 1.5 Å off the site, and one N atom has moved 2.1 Å off its site.", "HSE06 often makes so wide a gap too narrow, by a few tenths of an eV or, in the widest, by over 2 eV, so levels may lie further from one edge or both than is given, and one just inside the true gap may be missed.", "Another form of this crystal is 1 meV per atom lower, so this one may be unstable to a distortion that this supercell can't hold."]}, "run_times": {"this_property": ["Our DFT code, r²SCAN single point (4 atoms, 196 k-points): 4 s on 4 vCPUs (AMD EPYC).", "Our DFT code, HSE06 single point with band energies (4 atoms, 108 k-points, bands at 2 k-points): 7 s on 16 vCPUs (AMD EPYC).", "Our DFT code, r²SCAN single point with band energies (4 atoms, 320 k-points, bands at 4 k-points): 6 s on 4 vCPUs (AMD EPYC).", "Our DFT code, r²SCAN DFPT Γ-point phonons, permittivity and Born charges with their ground state (4 atoms, 196 k-points, further k-points of its own for the field's response): 16 s on 4 vCPUs (AMD EPYC).", "pydefect, finite-size charge corrections, 11 runs: 2 to 4 s each on 4 vCPUs (AMD EPYC), summing to 33 s.", "Its runs, timed or not, include those on the perfect crystal, and the semilocal search for the defect's structures."]}}